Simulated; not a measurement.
{"formula": "BaSi(BO3)2", "space_group": "R-3", "property": "relaxed structure and formation energy", "method": {"name": "r²SCAN", "program": "dft", "known_error": "On oxides and halides in our tests, it missed measured formation enthalpies by 0.07 eV per atom and volumes by 1% on average. Its competing phases and elements may have used any of our builds. Put on one zero, their energies agreed within 0.13 meV per atom in nine of ten, but about one magnetic run in fifty ended in another state."}, "notes": ["A learned potential took the relaxation's first steps, and DFT finished it. No distortion of lower symmetry was looked for, except any that an order of spins or orbitals brings, so the crystal may be unstable against one.", "The hull is built from a list of measured and predicted phases of these elements, in the same method. Most of those were relaxed by a learned potential and then loosely by DFT, which in a few left the potential's cell as it was.", "The formation energy is relative to bcc Ba, diamond Si, α-rhombohedral B and O₂ molecules.", "Our list of phases has no other structure of this formula, so none was compared.", "The gap in r²SCAN is typically 20 to 30% too narrow, by our tests."], "structure": {"cell": {"a": 4.76, "c": 16.853}, "sites": [["Ba", "3a", 0, 0, 0], ["Si", "3b", 0, 0, 0.5], ["B", "6c", 0, 0, 0.2232], ["O", "18f", 0.0097, 0.4391, 0.8953]], "relaxed_in": "r²SCAN", "before_relaxation": {"source": "a calculated one from the Open Quantum Materials Database", "space_group": "R-3", "cell": {"a": 4.78, "c": 16.566}, "sites": [["Ba", "3a", 0, 0, 0], ["Si", "3b", 0, 0, 0.5], ["B", "6c", 0, 0, 0.2241], ["O", "18f", 0.0093, 0.4422, 0.8965]]}}, "values": {"formation_energy_eV_per_atom": -2.875, "energy_above_hull_meV_per_atom": 102, "cohesive_energy_eV_per_atom": 6.49, "band_gap_eV": 5.5, "gap_is_direct": false, "least_direct_gap_eV": 5.54, "density_g_per_cm3": 4.26, "volume_Å3_per_atom": 11.03, "magnetic_order": "none", "dimensions_of_bonding": 3, "is_polar": false, "nearest_neighbours_Å": {"B–O": 1.37, "Si–O": 1.79, "Ba–O": 2.72}, "neighbours": {"Ba": "12 O (6 at 2.72 and 6 at 3.22 Å)", "Si": "6 O at 1.79 Å [SiO₆ octahedron]", "B": "3 O at 1.37 Å", "O": "1 B at 1.37 Å, 1 Si at 1.79 Å (B–O–Si 134°) and 2 Ba at 2.72 and 3.22 Å"}, "shortest_distances_of_other_pairs_Å": {"Ba–B": 3.32, "Ba–Si": 3.93}, "lowest_mixture_of_other_formulas": [{"formula": "Ba3Si2B6O16", "space_group": "P-1", "share_of_atoms": 0.675, "formation_energy_eV_per_atom": -2.967, "structure_is_from": "the Materials Project"}, {"formula": "BaSi2B2O8", "space_group": "Pnma", "share_of_atoms": 0.325, "formation_energy_eV_per_atom": -2.998, "structure_is_from": "the Materials Project"}], "energy_above_that_mixture_meV_per_atom": 102}, "notes_on_the_results": {"notes": ["Through its 12 O, Ba shares edges with 6 Ba, 6 Si and 6 B. Through its 6 O, Si shares edges with 6 Ba, and corners with 6 B. Through its 3 O, B shares edges with 3 Ba, and corners with 3 Si.", "No moments survive from a start with parallel spins.", "The band gap is indirect, from the zone-boundary point k = (0, 0, 1.5) to a point near k = (0, 0, 1.01). At their nearest, the two edges' k-points lie 0.18 Å⁻¹ apart. The least direct gap lies at a point near k = (0, 0, 1.11). Here k is in the reciprocal axes of the conventional cell."]}, "run_times": {"relaxation_and_ground_state": ["The learned potential PET-MAD, first guess at the structure, which DFT may not use (10 atoms): 11 s on 4 vCPUs (AMD EPYC).", "r²SCAN single point, 2 runs (10 atoms): 9 s (81 k-points, spin-polarised) and 14 s (432 k-points) on 4 vCPUs (AMD EPYC).", "r²SCAN relaxation (10 atoms, 81 k-points, 5 steps): 8 s on 4 vCPUs (AMD EPYC).", "r²SCAN single point with band energies, 2 runs (10 atoms, 81 k-points): 6 s (bands at 30 k-points) and 14 s (bands at 140 k-points) on 4 vCPUs (AMD EPYC).", "Together these used 4.1 vCPU-minutes."]}}